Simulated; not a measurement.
{"formula": "Sr2Pd3GaGe4", "space_group": "P-4m2", "property": "Bader charges", "method": {"name": "r²SCAN, with Bader's analysis of the density", "program": "our DFT code", "known_error": "In our tests on over 100 crystals, our DFT code's and VASP's mean charges of an element differed by 0.01 e in the median, and by about 0.3 e at most, in perchlorates, where our DFT code's match a calculation with all the electrons."}, "notes": ["Sites are numbered by element in the order of the structure's list, and are given only where an element's atoms differ by 0.05 e or more.", "A Bader charge is not an oxidation state: in a salt it's usually smaller, and in an alloy it also counts how the atoms share the space.", "Our own script averages the atoms' charges, and gives any maximum of the density on a bond between two like atoms of a non-metal or metalloid to those atoms.", "Electrons between the atoms, as in an electride, count as an atom's unless the density has a maximum there."], "values": {"mean_charges_e": {"Sr": 1.4, "Pd": -0.75, "Ga": 0.13, "Ge": -0.17}, "charges_of_unlike_sites_e": {"Pd1": -0.62, "Pd2": -0.81, "Ge1": 0.05, "Ge2": 0.03, "Ge3": -0.38}, "mean_basin_volumes_Å3": {"Sr": 18.2, "Pd": 21.8, "Ga": 17.9, "Ge": 20.0}}, "structure": {"cell": {"a": 4.338, "c": 10.603}, "sites": [["Sr", "2g", 0, 0.5, 0.2529], ["Pd", "1a", 0, 0, 0], ["Pd", "2g", 0, 0.5, 0.6249], ["Ga", "1b", 0.5, 0.5, 0], ["Ge", "1c", 0.5, 0.5, 0.5], ["Ge", "1d", 0, 0, 0.5], ["Ge", "2g", 0, 0.5, 0.8626]], "relaxed_in": "r²SCAN", "starting_structure": "a calculated one from the Alexandria database"}, "ground_state": {"method": "r²SCAN", "program": "our DFT code", "energy_above_hull_meV_per_atom": 32, "magnetic_order": "none"}, "run_times": {"this_property": ["Our DFT code, r²SCAN single point with Bader charges (10 atoms, 432 k-points): 49 s on 4 vCPUs (AMD EPYC)."]}}